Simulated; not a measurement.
{"formula": "SiC", "space_group": "P6_3mc", "property": "Seebeck coefficient against doping and temperature", "of": {"carriers": "electrons"}, "method": {"name": "Boltzmann equation at a constant relaxation time, on r²SCAN's bands with spin–orbit coupling", "program": "Our DFT code and BoltzTraP2 26.3.1", "known_error": "In our only tests with gaps over 1 eV in r²SCAN, on three oxides and TiCoSb, whose gaps reach 2.2 eV, it fell short of all 14 measured coefficients, typically by a third. Our checks add no k-points between the lines that a note describes, so a value can occasionally be off by several times what they show, above all where many bands cross near an edge, as in a supercell."}, "notes": ["Each mass is that of one parabolic band with as many electrons and the same conductivity or Seebeck coefficient.", "The values without an axis are for grains of all orientations side by side.", "While one sign of carrier conducts, the coefficient depends on how the relaxation time changes with energy, and not on its length. The second set of values has scattering in proportion to the density of states, which in doped crystals missed measurements by more, nearly always falling short, and sometimes had the wrong sign.", "Doping only moves the Fermi level in the static crystal's bands, which is crude at 10²¹ per cm³. Phonon drag and polarons are left out, and whether the crystal can be so doped or so heated isn't calculated.", "The remaining notes are on the crystal's structure and ground state.", "A crystal with this formula and space group has been made, but this one began from another, predicted structure, and needn't have the same arrangement of atoms.", "The gap in r²SCAN is typically 20 to 30% too narrow, by our tests."], "caution": "Some of these results are doubtful; see the notes after them.", "values": {"net_doping_per_cm3": [1e+18, 1e+19, 1e+20, 1e+21], "seebeck_coefficient_microvolt_per_K": {"300 K": [-459, -266, -106, -43], "600 K": [-571, -375, -198, -83], "900 K": [-647, -449, -262, -116]}, "seebeck_coefficient_with_scattering_by_density_of_states_microvolt_per_K": {"300 K": [-409, -217, -60, -17], "600 K": [-496, -300, -120, -35], "900 K": [-556, -359, -172, -57]}, "seebeck_coefficient_by_axis_microvolt_per_K": {"a": {"300 K": [-462, -268, -110, -48], "600 K": [-580, -384, -208, -92], "900 K": [-660, -463, -276, -127]}, "c": {"300 K": [-456, -261, -99, -28], "600 K": [-553, -357, -175, -52], "900 K": [-614, -416, -227, -73]}}, "conductivity_over_relaxation_time_1e18_per_ohm_m_s": {"300 K": [0.077, 0.77, 7.3, 65], "600 K": [0.073, 0.73, 7.1, 64], "900 K": [0.069, 0.69, 6.8, 62]}, "conductivity_over_relaxation_time_by_axis_1e18_per_ohm_m_s": {"a": {"300 K": [0.074, 0.74, 7.2, 75], "600 K": [0.073, 0.73, 7.3, 75], "900 K": [0.073, 0.73, 7.3, 74]}, "c": {"300 K": [0.084, 0.83, 7.6, 45], "600 K": [0.073, 0.73, 6.8, 42], "900 K": [0.062, 0.61, 5.8, 38]}}, "fermi_level_above_the_conduction_band_bottom_eV": {"300 K": [-0.07, -0.01, 0.09, 0.33], "600 K": [-0.21, -0.08, 0.06, 0.31], "900 K": [-0.37, -0.19, 0.01, 0.29]}, "conductivity_mass_in_electron_masses": {"300 K": [0.36, 0.37, 0.38, 0.43], "600 K": [0.39, 0.39, 0.4, 0.44], "900 K": [0.41, 0.41, 0.41, 0.46]}, "seebeck_mass_in_electron_masses": {"300 K": [0.77, 0.77, 0.84, 1.5], "600 K": [0.91, 0.92, 1.0, 1.4], "900 K": [1.1, 1.1, 1.2, 1.4]}, "highest_power_factor_over_relaxation_time_1e10_W_per_m_K2_s": {"300 K": 13, "600 K": 44, "900 K": 83}, "doping_at_that_power_factor_per_cm3": {"300 K": 6e+20, "600 K": 8e+20, "900 K": 1e+21}, "seebeck_coefficient_at_that_power_factor_microvolt_per_K": {"300 K": -57, "600 K": -91, "900 K": -116}, "with_a_coefficient_of_at_least_100_microvolt_per_K": {"highest_power_factor_over_relaxation_time_1e10_W_per_m_K2_s": {"300 K": 8.4, "600 K": 44}, "doping_at_that_power_factor_per_cm3": {"300 K": 1e+20, "600 K": 7e+20}, "seebeck_coefficient_at_that_power_factor_microvolt_per_K": {"300 K": -101, "600 K": -101}}, "gap_of_these_bands_eV": 2.59}, "structure": {"cell": {"a": 3.078, "c": 10.076}, "sites": [["Si", "2a", 0, 0, 0], ["Si", "2b", "1/3", "2/3", 0.25], ["C", "2a", 0, 0, 0.1874], ["C", "2b", "1/3", "2/3", 0.4381]], "relaxed_in": "r²SCAN", "starting_structure": "a calculated one from the Alexandria database"}, "ground_state": {"method": "r²SCAN", "program": "our DFT code", "energy_above_hull_meV_per_atom": 0, "magnetic_order": "none"}, "notes_on_the_results": {"notes": ["The bands have a gap of 2.59 eV, against a gap of 2.60 eV without spin–orbit coupling.", "Within 0.3 eV of their bottom, the conduction bands have minima at M (3 valleys) and at M (3 valleys, 0.16 eV higher). Valleys with a barrier of under 15 meV between them count as one. Where two bands cross, the interpolation can make the crossing look like a valley.", "The sums count the calculated bands' states within 1.2 eV of the band edges, with BoltzTraP2's limit on the Fermi function's argument (fd._FD_XMAX) set to 60. For the second set, our script finds the mean squared velocity at each energy in bins of 0.005 meV, on up to eight randomly shifted k-meshes.", "BoltzTraP2 interpolated the bands from 327 k-points that symmetry leaves distinct, and misses further points near the edges by about 2 meV. The crystal's lattice planes lie up to 10.1 Å apart, so each k-point near a band edge was put on a line of 16 across the zone, at right angles to those planes. As a check, the sums were repeated with lines of half as many, and with a Fourier series that is smoother from one line to the next, each time with other random shifts. That changes the given tables of Seebeck coefficients and conductivities by 1% or less, with a coefficient's size taken as at least 86 μV/K and at most 500.", "The highest power factor is sought among the dopings of 10¹⁷ to 10²¹ per cm³ that give the coefficient the carriers' own sign, and leave the Fermi level within 0.5 eV of the gap. At 900 K it is still rising at one of those limits. At 300 and 600 K its coefficient is under 100 μV/K in size, so the carriers' own conduction of heat would leave a poor thermoelectric.", "The remaining notes are on the crystal's structure and ground state.", "Another structure of this formula is level with the crystal within the error of its estimate. The estimate rests on a stored DFT result in VASP's r²SCAN, shifted by a fit to the scale of our DFT code's r²SCAN. Only the shift depends on a structure that a learned potential relaxed."]}, "run_times": {"this_property": ["Our DFT code, r²SCAN+SOC single point with band energies, 2 runs (8 atoms, 192 k-points): 5 s (bands at 57 k-points) and 11 s (bands at 104 k-points) on 16 vCPUs (AMD EPYC).", "Our DFT code, r²SCAN+SOC single point with band energies, 2 runs (8 atoms, 192 k-points): 19 s (bands at 27 k-points) and 82 s (bands at 185 k-points) on 4 vCPUs.", "BoltzTraP2, band interpolation and Boltzmann transport, 3 runs (8 atoms, 22 bands): from 50 s to 55 s (both of those: 327 irreducible k-points) on 4 vCPUs (Intel Xeon), summing to 2.6 min.", "BoltzTraP2, band interpolation and search for valleys (8 atoms, 22 bands, 148 irreducible k-points): 5 s on 4 vCPUs (AMD EPYC).", "Together these used 22 vCPU-minutes."]}}